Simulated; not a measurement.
{"formula": "BaLaAuTe3", "space_group": "Cmcm", "property": "band gap", "method": {"name": "HSE06, without phonons or spin–orbit coupling, but for the values that name the coupling", "program": "dft", "known_error": "In our tests on 150 semiconductors to which it gave 1 to 4 eV, HSE06 missed the measured gap by 0.3 eV on average, and was up to about 1 eV too narrow in ionic ones."}, "notes": ["HSE06's band edges were sought on its k-mesh, at points where the ground state's bands lie at or near their edges, and where its own levels pointed to a narrower gap. So a place that symmetry doesn't fix is usually taken from those bands, and is only rough.", "The change that spin–orbit coupling makes to the gap is from HSE06 made self-consistent with it.", "In our tests on 16 gaps under 4 eV, HSE06 with the coupling was 0.2 eV narrower than measured on average, and it can be 1 eV narrower in an ionic crystal.", "Coordinates of k are in the reciprocal axes of the conventional cell."], "values": {"band_gap_eV": 1.38, "gap_type": "indirect", "valence_top_at": "Γ", "conduction_bottom_at": "zone-boundary point k = (0, 1, 0)", "least_direct_gap_eV": 1.69, "least_direct_gap_at": "near k = (0, 0.42, 0)", "band_gap_with_spin_orbit_eV": 1.17, "least_direct_gap_with_spin_orbit_eV": 1.48}, "structure": {"cell": {"a": 4.558, "b": 15.025, "c": 11.762}, "sites": [["Ba", "4c", 0, 0.2461, 0.25], ["La", "4a", 0, 0, 0], ["Au", "4c", 0, 0.5333, 0.25], ["Te", "4c", 0, 0.92, 0.25], ["Te", "8f", 0, 0.3553, 0.5614]], "relaxed_in": "r²SCAN+rVV10", "starting_structure": "a calculated one from the Alexandria database"}, "ground_state": {"method": "r²SCAN+rVV10", "program": "dft", "energy_above_hull_meV_per_atom": 0, "band_gap_eV": 1.11, "band_gap_with_spin_orbit_eV": 0.96, "magnetic_order": "none"}, "run_times": {"this_property": ["HSE06 single point with band energies (12 atoms, 48 k-points, bands at 2 k-points): 25 s on 32 vCPUs (AMD EPYC).", "HSE06 single point with band energies (12 atoms, 12 k-points, bands at 2 k-points): 15 s on 16 vCPUs (AMD EPYC).", "HSE06+SOC single point with band energies (12 atoms, 12 k-points, bands at 2 k-points): 63 s on 32 vCPUs (AMD EPYC).", "Together these used 51 vCPU-minutes."]}}